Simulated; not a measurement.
{"formula": "Y6NiBr10", "space_group": "P-1", "property": "spin–orbit splittings at the band edges", "method": {"name": "r²SCAN with spin–orbit coupling", "program": "dft", "known_error": "In our tests on 11 semiconductors with no atom heavier than tellurium, r²SCAN's split-off energies were typically 5% under the measured ones (in Carrier and Wei, arXiv:cond-mat/0403409), while its gaps are usually too narrow, and its spin splittings have had only one test against measurement (Sakano et al., arXiv:1205.3005)."}, "notes": ["The bands, and so the gap, were made self-consistent with spin–orbit coupling, with no atom moved.", "The crystal has an inversion, which with time reversal keeps every level twofold, so no band's spins are split.", "Coordinates of k are in the reciprocal axes of the conventional cell."], "caution": "The crystal's structure or ground state is in some doubt; see the notes after the results.", "values": {"r²SCAN_gap_without_the_coupling_eV": 0.58, "r²SCAN_gap_with_the_coupling_eV": 0.58, "valence_top_at": "zone-boundary point k = (0.5, 0, 0)", "conduction_bottom_at": "zone-boundary point k = (0.5, −0.5, 0)", "valence_spin_splitting_meV": 0, "valence_spin_splitting_coefficient_α_eV_Å": 0, "conduction_spin_splitting_meV": 0, "conduction_spin_splitting_coefficient_α_eV_Å": 0}, "structure": {"cell": {"a": 7.186, "b": 8.978, "c": 8.983, "alpha": 108.51, "beta": 97.21, "gamma": 105.97}, "sites": [["Y", "2i", 0.0253, 0.6999, 0.9053], ["Y", "2i", 0.1215, 0.0418, 0.7513], ["Y", "2i", 0.3638, 0.1378, 0.1791], ["Ni", "1a", 0, 0, 0], ["Br", "2i", 0.0887, 0.3715, 0.8194], ["Br", "2i", 0.2064, 0.7315, 0.6402], ["Br", "2i", 0.2662, 0.0862, 0.4654], ["Br", "2i", 0.3684, 0.4676, 0.2777], ["Br", "2i", 0.4493, 0.8165, 0.0892]], "relaxed_in": "r²SCAN+rVV10", "starting_structure": "a calculated one from the Materials Project"}, "ground_state": {"method": "r²SCAN+rVV10", "program": "dft", "energy_above_hull_meV_per_atom": 0, "magnetic_order": "none"}, "notes_on_the_results": {"notes": ["Without the coupling, neither edge is a threefold level that lies clear of the other bands, so no split-off energy is given.", "The remaining notes are on the crystal's structure and ground state.", "At its size, the gap in r²SCAN+rVV10 is typically 20 to 40% too narrow, by our tests, and can be under half the real one."]}, "run_times": {"this_property": ["r²SCAN single point, 2 runs (17 atoms): 11 s (36 k-points) and 15 s (96 k-points) on 16 vCPUs (AMD EPYC).", "r²SCAN single point with band energies, 3 runs (17 atoms, 48 k-points): from 11 s (bands at 15 k-points) to 25 s (bands at 155 k-points) on 16 vCPUs (AMD EPYC), summing to 54 s.", "r²SCAN+SOC single point with band energies (17 atoms, 36 k-points, with a search for the band edges over many further k-points): 33 s on 16 vCPUs (AMD EPYC).", "Together these used 30 vCPU-minutes."]}}